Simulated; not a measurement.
{"formula": "Rb4AgAuBi2", "space_group": "C2/m", "property": "orbital make-up of the electronic states", "method": {"name": "r²SCAN+rVV10, with Löwdin's projections of the states", "program": "our DFT code", "known_error": "In our tests on 61 crystals, our DFT code and VASP agreed within 0.05 eV on a centre and 1 point on a share nine times in ten, but another choice of orbitals often changes a share by 10 to 60% of itself, and typically moves a centre by 0.1 eV, or by 0.3 for an early metal's d and 0.7 for a metal's p."}, "notes": ["Our DFT code projects the states on free atoms' orbitals, made orthogonal by Löwdin's method, and our own script averages over energy, so counts and shares are approximate.", "A shell's centre is the mean energy of the middle 80% of its filled states, over all its element's atoms, and its marks are the means around their 10% and 90% points. Its count includes its share of the bonds, so a formally empty shell has one too.", "Energies are from the valence-band top, and states are counted down to −12 eV, or −17 for Rb 4p, Bi 6s and Bi 6p. A shell may have gaps between its marks, so its centre is a mean and needn't be a level. Weight in a distant band can pull a mark far out, and the centre too.", "The shares of the highest filled and the lowest empty state are means over any states that are degenerate with them. Those within 0.3 eV can differ, since a flatter band nearby can outweigh that state.", "These states are calculated without spin–orbit coupling, which would split Au 5d, Bi 6p and Rb 4p.", "The remaining notes are on the crystal's structure and ground state.", "The gap in r²SCAN+rVV10 is typically 20 to 30% too narrow, by our tests.", "With spin–orbit coupling a gap in r²SCAN+rVV10 is usually too narrow, so it needn't be nearer the real one than the gap without."], "caution": "Some of these results are doubtful; see the notes after them.", "values": {"filled_shells": {"Rb 4p": {"electrons_per_atom": 6.0, "centre_eV": -12.08, "lower_mark_eV": -12.3, "upper_mark_eV": -11.9}, "Ag 4d": {"electrons_per_atom": 9.9, "centre_eV": -3.94, "lower_mark_eV": -4.3, "upper_mark_eV": -3.4}, "Au 5d": {"electrons_per_atom": 9.8, "centre_eV": -3.39, "lower_mark_eV": -4.0, "upper_mark_eV": -2.8}, "Bi 6s": {"electrons_per_atom": 1.8, "centre_eV": -9.84, "lower_mark_eV": -10.3, "upper_mark_eV": -7.7}, "Bi 6p": {"electrons_per_atom": 4.4, "centre_eV": -0.99, "lower_mark_eV": -3.6, "upper_mark_eV": -0.1}}, "shares_within_0.3_eV_of_the_valence_band_top_percent": {"Bi 6p": 81, "Au 5d": 5, "Ag 4d": 2, "the rest": 12}, "shares_within_0.3_eV_of_the_conduction_band_bottom_percent": {"Bi 6p": 14, "Bi 6s": 14, "Au 5d": 3, "Ag 4d": 2, "the rest": 67}, "shares_of_the_highest_filled_state_percent": {"Bi 6p": 82, "Au 5d": 5, "Ag 4d": 3, "the rest": 10}, "shares_of_the_lowest_empty_state_percent": {"Bi 6s": 21, "Bi 6p": 11, "Au 5d": 6, "Ag 4d": 3, "the rest": 59}}, "structure": {"cell": {"a": 8.236, "b": 11.052, "c": 6.693, "beta": 90.45}, "sites": [["Rb", "8j", 0.1674, 0.3308, 0.7452], ["Ag", "2a", 0, 0, 0], ["Au", "2c", 0, 0, 0.5], ["Bi", "4i", 0.2659, 0, 0.7514]], "relaxed_in": "r²SCAN+rVV10", "starting_structure": "a calculated one from the Open Quantum Materials Database"}, "ground_state": {"method": "r²SCAN+rVV10", "program": "our DFT code", "energy_above_hull_meV_per_atom": 0, "magnetic_order": "none"}, "notes_on_the_results": {"notes": ["The highest energy at which Rb 4p holds most of the states is −11.81 eV, and the next band begins 1.55 eV above that.", "The rest of the states lies in shells that aren't named, such as most elements' outer s, or in no orbital, as between the atoms. At the conduction-band bottom it is so large that the named shells are a poor description. Most metals' empty p shells aren't projected on, so their neighbours' counts and shares take in part of that weight."]}, "run_times": {"this_property": ["Our DFT code, r²SCAN+rVV10 single point with density of states (8 atoms, 4×4×4 k-mesh, 9×9×9 k-mesh for the density of states): 34 s on 16 vCPUs (Intel Xeon)."]}}